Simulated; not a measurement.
{"formula": "MnRh", "space_group": "Pm-3m", "property": "orbital make-up of the electronic states", "method": {"name": "r²SCAN, with Löwdin's projections of the states", "program": "our DFT code", "known_error": "In our tests on 61 crystals, our DFT code and VASP agreed within 0.05 eV on a centre and 1 point on a share nine times in ten, but another choice of orbitals often changes a share by 10 to 60% of itself, and typically moves a centre by 0.1 eV, or by 0.3 for an early metal's d and 0.7 for a metal's p."}, "notes": ["Our DFT code projects the states on free atoms' orbitals, made orthogonal by Löwdin's method, and our own script averages over energy, so counts and shares are approximate.", "A shell's centre is the mean energy of the middle 80% of its filled states, over all its element's atoms, and its marks are the means around their 10% and 90% points. Its count includes its share of the bonds, so a formally empty shell has one too.", "Energies are from the Fermi level, and states are counted down to −12 eV. A shell may have gaps between its marks, so its centre is a mean and needn't be a level. Weight in a distant band can pull a mark far out, and the centre too.", "Densities of states are of both spins, and are converged to about 5%, except beside narrow peaks and in dips. Those at the Fermi level are averaged over about 0.1 eV, so beside a steep edge they take in its tail.", "The rest of the states lies in shells that aren't named, such as most elements' outer s, or in no orbital, as between the atoms. Most metals' empty p shells aren't projected on, so their neighbours' counts and shares take in part of that weight.", "The remaining notes are on the crystal's structure and ground state.", "r²SCAN can give a metal moments that are too large, or that the real one lacks, and can choose the wrong order.", "r²SCAN's large moments on Mn made several metals' volumes over 5% too large in our tests."], "caution": "The crystal's structure or ground state is in some doubt; see the notes after the results.", "structure": {"cell": {"a": 3.034}, "sites": [["Mn", "1a", 0, 0, 0], ["Rh", "1b", 0.5, 0.5, 0.5]], "relaxed_in": "r²SCAN", "starting_structure": "a measured one from the Crystallography Open Database"}, "values": {"filled_shells": {"Mn 3d": {"electrons_per_atom": 5.5, "centre_eV": -2.84, "lower_mark_eV": -4.7, "upper_mark_eV": -0.9}, "Rh 4d": {"electrons_per_atom": 8.5, "centre_eV": -2.61, "lower_mark_eV": -4.6, "upper_mark_eV": -0.8}}, "states_at_the_fermi_level_per_eV_per_atom": 0.81, "mean_states_per_eV_per_atom_in_ranges_from_the_fermi_level": {"−1.5 to 0 eV": 1.21, "−0.3 to 0 eV": 0.62, "0 to 0.3 eV": 0.69, "0 to 1.5 eV": 0.46}, "shares_at_the_fermi_level_percent": {"Rh 4d": 67, "Mn 3d": 21, "the rest": 12}, "states_at_the_fermi_level_per_eV_per_atom_of_its_element": {"Mn 3d": 0.34, "Rh 4d": 1.08}}, "ground_state": {"method": "r²SCAN", "program": "our DFT code", "energy_above_hull_meV_per_atom": 0, "magnetic_order": "antiferromagnetic", "kind_of_order_is_decided_in_this_method": false}, "notes_on_the_results": {"notes": ["Within 1.5 eV of the Fermi level the density of states, per eV and atom and averaged over about 0.1 eV, is highest (2.37) at the lower end of that range. Within 1.5 eV of the Fermi level it is lowest (0.23) at +0.80 eV.", "The remaining notes are on the crystal's structure and ground state.", "The magnetic order is undecided, since the lowest states are too close to rank with confidence."]}, "run_times": {"this_property": ["Our DFT code, r²SCAN single point with density of states (8 atoms, 10×10×10 k-mesh, 19×19×19 k-mesh for the density of states, spin-polarised): 25 s on 16 vCPUs (AMD EPYC)."]}}